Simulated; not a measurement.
{"formula": "BaPo(BO3)2", "space_group": "R-3", "property": "electric field gradients and quadrupole couplings", "method": {"name": "r²SCAN", "program": "dft", "known_error": "In our tests on 74 crystals, 83 quadrupole couplings of various elements lay typically 10% from the measured ones, and within 25% four times in five, though small ones can be far off."}, "notes": ["The gradients are for atoms at rest. Vzz is the tensor's principal value of largest size. A coupling is the size of eQVzz/h, for the isotope's tabulated quadrupole moment Q (Stone, IAEA, INDC(NDS)-0833, 2021).", "Spin–orbit coupling is left out, which can move the gradients at and beside Po. In our tests it moved some heavy elements' by next to nothing, and Bi's in Bi₂Se₃ by over half.", "We haven't compared a gradient at Po with measurement, so the known error doesn't cover it.", "The remaining notes are on the crystal's structure and ground state.", "Nearly all the compounds of Po from which the hull is built are copies of like elements' compounds, so a missing competing phase is likelier than usual.", "Without spin–orbit coupling, the gap in r²SCAN of a compound of Pb, Bi or Po can be far wider than the real one, as it is in PbTe and Bi₂Te₃.", "With spin–orbit coupling a gap in r²SCAN is usually too narrow, so it needn't be nearer the real one than the gap without."], "caution": "Some of these results are doubtful; see the notes after them.", "values": {"sites": {"Ba": {"Vzz_1e21_V_per_m2": -8.14, "asymmetry": 0.0, "isotope": "137Ba", "quadrupole_coupling_size_MHz": 46.4, "highest_NQR_line_MHz": 23.2}, "B": {"Vzz_1e21_V_per_m2": 2.64, "asymmetry": 0.0, "Vzz_axis": "along c", "isotope": "11B", "quadrupole_coupling_size_MHz": 2.59, "highest_NQR_line_MHz": 1.3}, "Po": {"Vzz_1e21_V_per_m2": 7.08, "asymmetry": 0.0}, "O": {"Vzz_1e21_V_per_m2": -6.87, "asymmetry": 0.94, "isotope": "17O", "quadrupole_coupling_size_MHz": 4.26, "highest_NQR_line_MHz": 1.14}}}, "structure": {"cell": {"a": 5.2, "c": 18.345}, "sites": [["Ba", "3a", 0, 0, 0], ["B", "6c", 0, 0, 0.2374], ["Po", "3b", 0, 0, 0.5], ["O", "18f", 0.0468, 0.2852, 0.24]], "relaxed_in": "r²SCAN", "starting_structure": "a guess, made by putting other elements into another crystal's structure, with its cell estimated from like compounds, by learned potentials and a fit to DFT's volumes"}, "ground_state": {"method": "r²SCAN", "program": "dft", "energy_above_hull_meV_per_atom": 20, "magnetic_order": "none"}, "notes_on_the_results": {"notes": ["By Löwdin's projections, B's p orbital along the axis of Vzz holds 0.53 electrons, and the two across it 0.64 each on average. These counts move charge from anions to cations, so they compare only between sites with like neighbours, and to about 0.03 electron. In our tests an imbalance of under 0.2 electron followed the gradient poorly.", "Where the asymmetry is near 1, Vzz's sign and axis say little."]}, "run_times": {"this_property": ["r²SCAN single point with electric field gradients (10 atoms, 245 k-points): 9 s on 4 vCPUs (Intel Xeon).", "r²SCAN single point (10 atoms, 245 k-points): 13 s on 4 vCPUs (Intel Xeon).", "Together these used 88 vCPU-seconds."]}}